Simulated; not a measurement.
{"formula": "YFe4Si", "space_group": "Cmmm", "property": "surface energy and work function", "of": {"face": "(0 0 1)", "terminations": ["Fe2Si, with YFe2 at 1.99 Å beneath it as cut", "YFe2, with Fe2Si at 1.99 Å beneath it as cut"]}, "method": {"name": "r²SCAN on a slab", "program": "dft", "known_error": "In our r²SCAN tests on four faces of Fe and Ni, work functions were 0.25 to 1.0 eV too low, and Fe's mean surface energy matched measurement; other magnets' are untested."}, "notes": ["The slab was started in the crystal's magnetic order, and no other was tried at the face.", "The surface stress is rough: in our test on one face of a metal, it went from 0.8 to 1.9 N/m with the mesh and the thickness.", "The moments are sizes, for each element's outermost atoms, however deep those lie. Each is within a sphere whose radius is about 0.4 of its atom's shortest bond, so a change in that bond at the face changes the value by that alone.", "The cut breaks 18.2 Fe–Fe (2.46 Å), 18.2 Y–Fe (3.21 Å), 9.1 Fe–Si (2.48 Å) and 9.1 Y–Si (3.21 Å) bonds per nm², for the two new faces together.", "The slab's two sides differ, so its energy and stress are their means, and any pair of numbers is in the order of the terminations.", "The slab is bare and stoichiometric. A learned potential (PET-OMat) chose its cut and starting positions, from which r²SCAN relaxed it, with its middle held. A reconstruction may have been missed, and no other thickness was tried.", "The remaining notes are on the crystal's structure and ground state.", "r²SCAN puts the magnetic metals Cr, Fe and Co too low in energy beside many of their compounds, so one that has been made can seem unstable, most of all where that element is among its competing phases.", "r²SCAN can give a metal moments that are too large, or that the real one lacks, and can choose the wrong order."], "structure": {"cell": {"a": 5.047, "b": 8.717, "c": 3.978}, "sites": [["Y", "2a", 0, 0, 0], ["Fe", "4f", 0.25, 0.25, 0.5], ["Fe", "4i", 0, 0.3308, 0], ["Si", "2c", 0.5, 0, 0.5]], "relaxed_in": "r²SCAN", "starting_structure": "a guess, made by putting other elements into another crystal's structure, and relaxing or resizing it with learned potentials", "slab": {"atoms": 36, "thickness_A": 11.9, "surface_cell": {"a": 5.05, "b": 8.72, "gamma": 90.0}}}, "values": {"mean_surface_energy_J_per_m2": 2.14, "work_function_eV": [4.38, 4.22], "mean_tensile_surface_stress_averaged_over_directions_N_per_m": 1.6, "outer_atoms_move_out_from_slab_middle_A": [{"Fe": -0.01, "Si": -0.02}, {"Y": -0.15, "Fe": 0.01}], "moment_within_spheres_of_topmost_atoms_μB": [{"Fe": 2.89}, {"Fe": 2.87}], "their_moment_within_spheres_in_the_crystal_μB": [{"Fe": 2.59}, {"Fe": 2.57}]}, "ground_state": {"method": "r²SCAN", "program": "dft", "energy_above_hull_meV_per_atom": 57, "magnetic_order": "antiferromagnetic"}, "run_times": {"this_property": ["The learned potential PET-OMat, first guess at the structure, which DFT may not use (12 atoms): 9 s on 4 vCPUs (AMD EPYC).", "The learned potential PET-OMat, screening and relaxations of candidate slabs, 3 runs (at most 96 atoms): from 28 s (1 face) to 3.1 min (12 faces) on 16 vCPUs, summing to 4.5 min.", "r²SCAN relaxation in a fixed cell, 3 runs (spin-polarised, cell with vacuum): from 58 s (24 atoms, 80 k-points, 5 steps) to 5.6 min (36 atoms, 40 k-points, 6 steps) on 16 vCPUs (AMD EPYC), summing to 7.8 min.", "r²SCAN single point, 6 runs (spin-polarised): from 23 s (12 atoms, 1,309 k-points) to 4.4 min (36 atoms, 84 k-points, cell with vacuum) on 16 vCPUs (AMD EPYC), summing to 9.3 min.", "Together these used 5.8 vCPU-hours.", "These runs were for 3 cuts of its faces together."]}}